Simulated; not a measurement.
{"formula": "BaLa4Si3O13", "space_group": "P6_3", "property": "spontaneous polarisation and its reversal", "method": {"name": "r²SCAN, by the Berry phase along a path from a relaxed non-polar structure, at 0 K", "program": "The DFT code, with our own scripts for that structure, the path, the branch and the barrier", "known_error": "In our tests on 22 ferroelectric phases, the polarisation at 0 K was typically 28% from the one measured at finite temperature and usually too high, by half or more in all five with barriers under 5 meV per atom. At worst it was 6.6 times the measured one in SrBi₂Ta₂O₉ and 3.5 times in Sn₂P₂S₆, or 1.9 and 2.3 times other published values, which we took up only after seeing those misses. No measurement tests the barrier or the field."}, "notes": ["The polarisation by this route is the change from the reference, a non-polar structure halfway to the reversed crystal, on the one branch that the Berry phase follows over 8 points of a path from there to the crystal, which are interpolated and not relaxed. It is the charge that this route carries, and one that moves other atoms, or turns whole molecules, can give another size or the opposite sign.", "The reference was relaxed with its symmetry held, and is given with its own axes, origin and order of sites.", "The reference is the top of the path. Another route could be easier.", "References were sought only in the crystal's primitive cell. An antipolar order that needs a larger cell wasn't tried, and could lie far lower, even below the crystal.", "The remaining notes are on the crystal's structure and ground state.", "The gap in r²SCAN is typically 20 to 30% too narrow, by our tests."], "caution": "Some of these results are doubtful; see the notes after them.", "values": {"spontaneous_polarisation_μC_per_cm2": null, "switching_barrier_upper_bound_meV_per_atom": 111, "polar_well_depth_upper_bound_meV_per_atom": 111, "ideal_switching_field_upper_bound_MV_per_cm": null, "polarisation_by_this_route_μC_per_cm2": 1.0, "its_components_along_the_axes_μC_per_cm2": {"c": 1.0}, "quanta_between_branches_μC_per_cm2": {"c": 19.4}, "shifts_along_the_polarisation_Å": {"Ba": 0.01, "La1": -0.01, "La2": 0.03, "Si": 0.0, "O1": -0.06, "O2": 0.06, "O3": -0.05, "O4": 0.01, "O5": 0.0}, "reference_band_gap_eV": 4.5, "reference_energy_above_the_crystal_meV_per_atom": 111, "reference_structure": {"space_group": "P6_322", "cell": {"a": 9.693, "c": 7.516}, "sites": [["Ba", "2c", "1/3", "2/3", 0.25], ["La", "2d", "1/3", "2/3", 0.75], ["La", "6g", 0.2394, 0, 0], ["Si", "6g", 0.5878, 0, 0], ["O", "2a", 0, 0, 0], ["O", "12i", 0.0129, 0.3126, 0.3303], ["O", "12i", 0.1432, 0.5468, 0.9795]]}}, "structure": {"cell": {"a": 9.77, "c": 7.351}, "sites": [["Ba", "2b", "1/3", "2/3", 0.0004], ["La", "2b", "1/3", "2/3", 0.4985], ["La", "6c", 0.0113, 0.2422, 0.753], ["Si", "6c", 0.0267, 0.3941, 0.2489], ["O", "2a", 0, 0, 0.2411], ["O", "6c", 0.0771, 0.3275, 0.4265], ["O", "6c", 0.0962, 0.3453, 0.0733], ["O", "6c", 0.1129, 0.5858, 0.2716], ["O", "6c", 0.1639, 0.6884, 0.7281]], "relaxed_in": "r²SCAN", "starting_structure": "a guess, made by putting other elements into another crystal's structure, and relaxing or resizing it with learned potentials"}, "ground_state": {"method": "r²SCAN", "program": "dft", "energy_above_hull_meV_per_atom": 0, "magnetic_order": "none"}, "notes_on_the_results": {"notes": ["The polarisation is given as this route's and not as the crystal's, since the route carries so little charge for its barrier that a field is unlikely to drive it.", "The shifts of the crystal's sites run from the reference to the crystal, and are measured from the mean of the O atoms. The largest shift in any direction is 1.29 Å, of O.", "No switching field is given, since the polarisation, as interpolated over 4 even steps, grows only slowly along part of the path, or falls there.", "The path has a gap at every point that was calculated.", "The search went on to far references, which take a large shear, or a shift of over 1.2 Å for some atom or 0.56 Å as a root mean square. Their paths' values are printed only for comparison, since a real crystal may well not switch by so long a route.", "A far one, in space group P6_3/m, lies 273 meV per atom above the crystal. Its unrelaxed path's barrier is 273 meV per atom, and it carries 47.4 μC/cm²."]}, "run_times": {"this_property": ["r²SCAN relaxation, 2 runs (42 atoms, 3×3×3 k-mesh, 9 steps): 18 to 20 s each on 16 vCPUs (AMD EPYC).", "r²SCAN single point, 2 runs (42 atoms, 80 k-points): 19 to 21 s each on 16 vCPUs (AMD EPYC).", "r²SCAN single point with band energies, 4 runs (42 atoms): from 12 s (36 k-points, bands at 3 k-points) to 27 s (3×3×3 k-mesh, bands at 41 k-points) on 16 vCPUs (AMD EPYC), summing to 76 s.", "r²SCAN single point with Berry-phase polarisation, 18 runs (42 atoms, 36 k-points): 54 to 92 s each on 4 vCPUs (Intel Xeon), summing to 21 min.", "Together these used 2.1 vCPU-hours."]}}